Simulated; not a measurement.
{"formula": "Sc2VO4(AsO4)", "space_group": "I-4m2", "property": "Raman spectrum", "method": {"name": "harmonic modes at Γ, from force constants, Born charges and Raman tensors by perturbation theory in r²SCAN, with Placzek's formula for a powder's areas at 532 nm and 300 K, off resonance", "program": "The DFT code, with our own scripts for the modes, their symmetries and their areas", "known_error": "In our tests on 40 insulators, half of 110 measured Raman lines were met within 1.4%, and nine in ten within 7%; the line of largest area was the one that is measured strongest in 8 of 10 crystals (whose spectra we took from memory), and no efficiency was set against a measured one."}, "notes": ["Strongest means of largest area. Widths aren't calculated, and a narrow line may stand taller.", "Only a few kinds of bond are examined in naming a mode's motion, so it may also stretch others.", "Stability away from Γ wasn't calculated.", "The remaining notes are on the crystal's structure and ground state.", "In our tests on thirteen oxides of pentavalent V, the gap in r²SCAN was from 13% narrower than the measured one to 30% wider, and more often wider."], "caution": "Some of these results are doubtful; see the notes after them.", "values": {"lines_allowed_by_symmetry": 22, "strongest_line_cm-1": 937, "strongest_line_percent_of_area": 22, "strongest_line_efficiency_1e-9_per_cm_per_sr": 280, "total_efficiency_1e-9_per_cm_per_sr": 1300, "lines": [{"frequency_cm-1": 137, "symmetry": "E", "area_percent_of_strongest": 52, "kinetic_energy_and_motion": "O 59%, Sc 28%"}, {"frequency_cm-1": 158, "symmetry": "E", "area_percent_of_strongest": 2, "kinetic_energy_and_motion": "O 58%, As 22%"}, {"frequency_cm-1": 187, "symmetry": "B2", "area_percent_of_strongest": 29, "kinetic_energy_and_motion": "Sc 90%"}, {"frequency_cm-1": 238, "symmetry": "B2", "area_percent_of_strongest": "<1", "kinetic_energy_and_motion": "Sc 53%, O 41%"}, {"frequency_cm-1": 247, "symmetry": "B1", "area_percent_of_strongest": 14, "kinetic_energy_and_motion": "O 100%"}, {"frequency_cm-1": 256, "symmetry": "E", "area_percent_of_strongest": 3, "kinetic_energy_and_motion": "O 78%"}, {"frequency_cm-1": 260, "symmetry": "E", "area_percent_of_strongest": "<1", "kinetic_energy_and_motion": "Sc 66%, O 20%"}, {"frequency_cm-1": 276, "symmetry": "B2", "area_percent_of_strongest": 2, "kinetic_energy_and_motion": "O 40%, As 26%, V 20%"}, {"frequency_cm-1": 319, "symmetry": "E", "area_percent_of_strongest": 11, "kinetic_energy_and_motion": "O 53%, Sc 33%"}, {"frequency_cm-1": 320, "symmetry": "E", "area_percent_of_strongest": 11, "kinetic_energy_and_motion": "O 60%, Sc 30%"}, {"frequency_cm-1": 363, "symmetry": "A1", "area_percent_of_strongest": 97, "kinetic_energy_and_motion": "O 100%"}, {"frequency_cm-1": 364, "symmetry": "B1", "area_percent_of_strongest": 4, "kinetic_energy_and_motion": "O 100%"}, {"frequency_cm-1": 414, "symmetry": "E", "area_percent_of_strongest": 3, "kinetic_energy_and_motion": "O 82%"}, {"frequency_cm-1": 461, "symmetry": "B2", "area_percent_of_strongest": 10, "kinetic_energy_and_motion": "O 50%, As 18%, V 16%"}, {"frequency_cm-1": 470, "symmetry": "A1", "area_percent_of_strongest": 2, "kinetic_energy_and_motion": "O 100%"}, {"frequency_cm-1": 508, "symmetry": "B2", "area_percent_of_strongest": 3, "kinetic_energy_and_motion": "O 79%"}, {"frequency_cm-1": 789, "symmetry": "E", "area_percent_of_strongest": 2, "kinetic_energy_and_motion": "O 78%; stretches As–O"}, {"frequency_cm-1": 830, "symmetry": "B2", "area_percent_of_strongest": 4, "kinetic_energy_and_motion": "O 66%, V 31%; stretches V–O"}, {"frequency_cm-1": 853, "symmetry": "E", "area_percent_of_strongest": 39, "kinetic_energy_and_motion": "O 75%, V 19%; stretches V–O"}, {"frequency_cm-1": 878, "symmetry": "B2", "area_percent_of_strongest": 58, "kinetic_energy_and_motion": "O 83%; stretches As–O"}, {"frequency_cm-1": 893, "symmetry": "A1", "area_percent_of_strongest": 16, "kinetic_energy_and_motion": "O 100%; stretches As–O"}, {"frequency_cm-1": 937, "symmetry": "A1", "area_percent_of_strongest": 100, "kinetic_energy_and_motion": "O 100%; stretches V–O"}], "optical_modes_by_where_symmetry_allows_them": {"Raman": "4A1 + 2B1", "Raman and infrared": "7B2 + 9E", "neither Raman nor infrared": "2A2"}, "mean_electronic_permittivity": 4.24}, "structure": {"cell": {"a": 6.753, "c": 6.119}, "sites": [["Sc", "2a", 0, 0, 0], ["Sc", "2c", 0, 0.5, 0.25], ["V", "2b", 0, 0, 0.5], ["As", "2d", 0, 0.5, 0.75], ["O", "8i", 0.1915, 0, 0.6806], ["O", "8i", 0.3123, 0, 0.0687]], "relaxed_in": "r²SCAN", "starting_structure": "a calculated one, made by putting other elements into a structure from the Materials Project or the Crystallography Open Database and relaxing it with the learned potential PET-OMat"}, "ground_state": {"method": "r²SCAN", "program": "dft", "energy_above_hull_meV_per_atom": 1, "magnetic_order": "none"}, "notes_on_the_results": {"notes": ["The line at 363 cm⁻¹ is 97% as strong as the strongest, so a small error could make them change places.", "In the vibration at 937 cm⁻¹, with the largest move of an atom taken as 0.1 Å, the first-order changes of length include +0.03 Å for As–O (1.68 Å long), +0.10 Å for V–O (1.70 Å long) and −0.09 to 0.00 Å for Sc–O (2.13 to 2.34 Å long, and changing most at 2.13).", "For the three strongest lines, the sites with at least 15% of the kinetic energy are: O1 (92%) in the A1 line at 937 cm⁻¹; O1 (55%) and O2 (45%) in the A1 line at 363 cm⁻¹; O2 (74%) in the B2 line at 878 cm⁻¹. An element's sites are numbered in the structure's order.", "Polar modes are given at their transverse frequencies, with only the Raman area that is scattered within about 15 cm⁻¹ of those. Their longitudinal and oblique waves scatter at other frequencies, up to 964 cm⁻¹, and are left out of the lines, the total and the shares."]}, "run_times": {"this_property": ["r²SCAN DFPT Γ-point phonons, permittivity and Born charges with their ground state (12 atoms, 4×4×4 k-mesh, further k-points of its own for the field's response): 20 s on 16 vCPUs (AMD EPYC).", "r²SCAN DFPT Raman tensors and χ⁽²⁾ with their ground state (12 atoms, 3×3×3 k-mesh, 4×4×4 k-mesh for the density and further k-points of its own for the field's response): 26 s on 16 vCPUs (AMD EPYC).", "Together these used 12 vCPU-minutes."]}}